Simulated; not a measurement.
{"formula": "HfGa12", "space_group": "Im-3", "property": "Bader charges", "method": {"name": "r²SCAN, with Bader's analysis of the density", "program": "our DFT code", "known_error": "In our tests on over 100 crystals, our DFT code's and VASP's mean charges of an element differed by 0.01 e in the median, and by about 0.3 e at most, in perchlorates, where our DFT code's match a calculation with all the electrons."}, "notes": ["A Bader charge is not an oxidation state: in a salt it's usually smaller, and in an alloy it also counts how the atoms share the space.", "Our own script averages the atoms' charges, and gives any maximum of the density on a bond between two like atoms of a non-metal or metalloid to those atoms.", "Electrons between the atoms, as in an electride, count as an atom's unless the density has a maximum there.", "The values leave out spin–orbit coupling."], "values": {"mean_charges_e": {"Hf": 1.2, "Ga": -0.1}, "mean_basin_volumes_Å3": {"Hf": 15.0, "Ga": 18.0}}, "structure": {"cell": {"a": 7.726}, "sites": [["Hf", "2a", 0, 0, 0], ["Ga", "24g", 0, 0.1915, 0.3155]], "relaxed_in": "r²SCAN", "starting_structure": "a calculated one from the Open Quantum Materials Database"}, "ground_state": {"method": "r²SCAN", "program": "our DFT code", "energy_above_hull_meV_per_atom": 101, "magnetic_order": "none"}, "run_times": {"this_property": ["Our DFT code, r²SCAN single point with Bader charges (13 atoms, 8×8×8 k-mesh): 37 s on 4 vCPUs (Intel Xeon)."]}}